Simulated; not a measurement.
{"formula": "Zr6NiTe2", "space_group": "P-62m", "property": "Bader charges", "method": {"name": "r²SCAN, with Bader's analysis of the density", "program": "our DFT code", "known_error": "In our tests on over 100 crystals, our DFT code's and VASP's mean charges of an element differed by 0.01 e in the median, and by about 0.3 e at most, in perchlorates, where our DFT code's match a calculation with all the electrons."}, "notes": ["Sites are numbered by element in the order of the structure's list, and are given only where an element's atoms differ by 0.05 e or more.", "A Bader charge is not an oxidation state: in a salt it's usually smaller, and in an alloy it also counts how the atoms share the space.", "Our own script averages the atoms' charges, and gives any maximum of the density on a bond between two like atoms of a non-metal or metalloid to those atoms.", "Electrons between the atoms, as in an electride, count as an atom's unless the density has a maximum there.", "The values leave out spin–orbit coupling."], "structure": {"cell": {"a": 7.709, "c": 3.717}, "sites": [["Zr", "3f", 0.407, 0, 0], ["Zr", "3g", 0.7621, 0, 0.5], ["Ni", "1a", 0, 0, 0], ["Te", "2d", "1/3", "2/3", 0.5]], "relaxed_in": "r²SCAN", "starting_structure": "a calculated one from the Materials Project"}, "values": {"mean_charges_e": {"Zr": 0.92, "Ni": -2.07, "Te": -1.73}, "charges_of_unlike_sites_e": {"Zr1": 0.85, "Zr2": 0.99}, "mean_basin_volumes_Å3": {"Zr": 18.2, "Ni": 21.5, "Te": 30.2}}, "ground_state": {"method": "r²SCAN", "program": "our DFT code", "energy_above_hull_meV_per_atom": 0, "magnetic_order": "none"}, "run_times": {"this_property": ["Our DFT code, r²SCAN single point with Bader charges (9 atoms, 637 k-points): 50 s on 4 vCPUs (AMD EPYC)."]}}